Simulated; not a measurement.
{"material": "Pm-3m NdZn(111) on P6₃/mmc Ti₂AlC(0001)", "family": "joints between two conductors", "design": {"substrate": "Ti2AlC", "film": "NdZn", "fit": 1}, "method": "One abrupt interface between two stoichiometric slabs in vacuum, at 0 K, with the film strained to the substrate. Indices are on the axes of each space group's standard setting. Each crystal was relaxed beforehand in r²SCAN+rVV10 in VASP. The learned potential PET-MAD ranked its faces and endings, and with D3 chose the arrangement, and but for magnetic metals and some other magnets set the film's thinning and inner displacements and each slab's far face, which DFT holds as they are. r²SCAN+rVV10 in our DFT code (PAW, 480 eV, dipole correction) relaxed up to 6 Å on each side of the interface, and the same atoms of each slab alone, for up to three pairs of endings. The values are those of the pair with the highest work of separation less the cost of its two cuts, which is the potential's less what the bare slabs gain in DFT.", "check_against_measurements": {"summary": "The works were compared with published values for 30 pairs. The 6 pairs of solid elements, whose values rest on estimated surface energies, were 0.27 J/m² off (root mean square), but the 24 of a metal on a carbide, nitride or boride, mostly measured as liquid drops and then raised by 28% (the median by which the solid metals' calculated surface energies exceed their liquids' measured surface tensions), were 1.3 J/m² too high on average, and their differences hardly beat predicting none (1.15 against 1.26 J/m²). The work functions of 41 faces, nearly all of elements, were 0.31 eV off, and 0.11 eV too low on average. Works between other compounds, and the distance, are unchecked. About a fifth of the library was added after this comparison: most of its magnets, ordered alloys and semimetals, every crystal of over 24 atoms, and those with Pr, Nd or a noble gas.", "properties": {"work of separation": {"bar": "missed, with an error in a change of 1.18 J/m², against a bar of 0.45 and 1.44 for predicting no change", "least_change_taken_as_resolved": "1.45 J/m²"}, "contact potential": {"bar": "missed, with an error in a change of 0.41 eV, against a bar of 0.30 and 0.82 for predicting no change", "least_change_taken_as_resolved": "0.45 eV"}}}, "warnings": ["The 4f electrons of Nd are held in the core, as for a trivalent atom, by pslibrary's PAW files with an added f projector that was set by agreement with VASP.", "Nothing tests how far the two crystals would react in time, or whether this interface could be grown. Other faces, endings or oxygen contents can give very different values."], "caution": "Some of these results are doubtful; see the notes after them.", "substrate": {"formula": "Ti2AlC", "space_group": "P6_3/mmc", "lattice_lengths_A": [3.052, 3.052, 13.682], "face": "(0001)", "cells_in_the_ending": 1, "outer_planes_before_relaxing": "Ti, C at 1.1 Å, Ti at 2.3 Å", "on_the_relaxed_bare_face": "each element's outermost atom lies at a depth of 0.0 Å for Ti, 1.1 Å for C and 4.6 Å for Al", "bare_work_function_eV": 4.82}, "film": {"formula": "NdZn", "space_group": "Pm-3m", "lattice_lengths_A": [3.652, 3.652, 3.652], "face": "(111)", "cells_in_the_ending": 1, "outer_planes_before_relaxing": "Zn, Nd at 1.1 Å, Zn at 2.1 Å", "on_the_relaxed_bare_face": "each element's outermost atom lies at a depth of 0.0 Å for Zn and 0.8 Å for Nd", "note": "The lattice lengths are the unstrained crystal's, and the bare levels the strained film's.", "bare_work_function_eV": 3.61}, "fit": "1 cell of NdZn(111) on 3 of Ti₂AlC(0001), with [1-10] along [1-100], in 24.2 Å² and 36 atoms; the film is strained by +2.4% and +2.4% in the plane and −1.8% along its normal", "values": {"work_of_separation_J_per_m2": 3.01, "shortest_distance_across_A": 2.73, "contact_potential_eV": -1.21}, "standard_errors": {}, "definitions": {"work_of_separation_J_per_m2": "The energy to part the interface into two relaxed slabs, with the film still strained.", "shortest_distance_across_A": "The shortest distance between an atom of the substrate and one of the film.", "contact_potential_eV": "The film's work function less the substrate's, on the bare faces that join."}, "search": ["the learned potential PET-MAD, with D3's dispersion, relaxed 32 placings of 4 pairs of endings, and has a work of separation of 3.09 J/m² for this one", "Ti₂AlC ends, before relaxing and in one cell of its face, in Ti, C at 1.1 Å, Ti at 2.3 Å", "NdZn ends, before relaxing and in one cell of its face, in Zn, Nd at 1.1 Å, Zn at 2.1 Å", "the potential has no spin, and was given La in place of Nd"], "other_endings": ["in the same DFT with NdZn ending in Nd, Zn at 1.1 Å, Nd at 2.1 Å, which ranks 0.51 J/m² behind: contact potential −2.24 eV and work of separation 2.52 J/m², with a bare work function of 2.58 eV for NdZn and Zn–Ti nearest across (its joined cell's furthest atom, of Nd, moved 0.65 Å; less sure, for a slab that may have changed form)", "in the same DFT with Ti₂AlC ending in Al, Ti at 2.3 Å and NdZn ending in Nd, Zn at 1.1 Å, Nd at 2.1 Å, which ranks 0.58 J/m² behind: contact potential −1.68 eV and work of separation 2.48 J/m², with a bare work function of 4.27 eV for Ti₂AlC, a bare work function of 2.58 eV for NdZn and Zn–Al nearest across (its joined cell's furthest atom, of Al, moved 0.86 Å)"], "bonding": "shortest distance across 2.73 Å (Zn–Ti, the film's atom first); contacts within 1.17 times their covalent radii and 0.7 Å of both atoms' shortest: Zn–Ti 24.8 per nm² at 2.73–2.94 Å", "structure": {"cell_A": [[0.0, 5.286, 0.0], [-4.578, -2.643, 0.0], [0.0, 0.0, 38.4]], "symbols": "Al Ti C Ti Al Ti C Ti Al Ti C Ti Al Ti C Ti Al Ti C Ti Al Ti C Ti Nd Zn Nd Zn Nd Zn Nd Zn Nd Zn Nd Zn", "substrate_atoms": 24, "positions_from_the_learned_potential_A": [[-3.05, 1.76, 6.86], [-1.52, 0.88, 9.09], [-3.05, -0.0, 10.25], [-3.05, 1.76, 11.4], [-1.53, 0.88, 13.65], [-3.05, 1.76, 15.91], [-3.05, -0.01, 17.04], [-1.51, 0.88, 18.18], [-4.57, -0.88, 6.86], [-3.05, 3.52, 9.09], [-4.58, 2.64, 10.25], [-4.58, -0.88, 11.4], [-3.05, -1.76, 13.65], [-4.58, -0.89, 15.9], [-0.0, 5.28, 17.04], [-3.06, -1.76, 18.18], [-1.52, 4.4, 6.86], [-4.58, 0.88, 9.09], [-1.52, 2.64, 10.25], [-1.52, 4.4, 11.4], [0.0, 3.52, 13.65], [-1.53, 4.4, 15.9], [-1.52, 2.64, 17.04], [-0.01, 3.51, 18.19], [-0.04, 1.72, 31.54], [-3.09, 1.72, 30.67], [-1.57, 4.37, 29.54], [-0.05, 1.73, 28.53], [-3.11, 1.73, 27.46], [-1.57, 4.37, 26.36], [-0.05, 1.73, 25.32], [-3.09, 1.73, 24.3], [-1.56, 4.37, 23.34], [-0.01, 1.76, 20.54], [-3.06, 1.76, 21.21], [-1.53, 4.4, 20.29]], "relaxed_positions_A": [[-3.05, 1.76, 6.86], [-1.52, 0.88, 9.09], [-3.05, -0.0, 10.25], [-3.05, 1.76, 11.4], [-1.53, 0.88, 13.65], [-3.06, 1.76, 15.92], [-3.06, 0.0, 17.07], [-1.52, 0.87, 18.21], [-4.57, -0.88, 6.86], [-3.05, 3.52, 9.09], [-4.58, 2.64, 10.25], [-4.58, -0.88, 11.4], [-3.05, -1.76, 13.65], [-4.58, -0.88, 15.91], [-0.0, 5.28, 17.06], [-3.06, -1.74, 18.21], [-1.52, 4.4, 6.86], [-4.58, 0.88, 9.09], [-1.52, 2.64, 10.25], [-1.52, 4.4, 11.4], [0.0, 3.52, 13.65], [-1.53, 4.4, 15.91], [-1.54, 2.64, 17.07], [-0.02, 3.52, 18.21], [-0.02, 1.74, 31.5], [-3.07, 1.74, 30.62], [-1.55, 4.39, 29.49], [-0.02, 1.75, 28.48], [-3.08, 1.75, 27.41], [-1.55, 4.39, 26.31], [-0.02, 1.75, 25.27], [-3.06, 1.75, 24.34], [-1.53, 4.4, 23.34], [-0.0, 1.75, 20.57], [-3.06, 1.75, 21.22], [-1.53, 4.39, 20.31]], "largest_force_eV_per_A": 0.014}, "notes_on_the_results": {"warnings": ["The joined cell has rearranged, moving an atom of Zn in NdZn by 1.6 Å, and another search could end elsewhere.", "The crystals have begun to react or mix, and the values include that. These atoms have lost at least half of their shortest bonds to their own crystal, and are bonded to the other: 1 Zn of NdZn (from Nd to Ti)."]}, "run_times": ["structure search with the learned potential PET-MAD and D3 (36 atoms): 77 s on 16 vCPUs (AMD EPYC).", "r²SCAN+rVV10 relaxation of a slab in our DFT code, 7 runs (12 to 36 atoms): 45 to 103 s each on 16 vCPUs (AMD EPYC, Intel Xeon).", "r²SCAN+rVV10 single point of a slab in our DFT code, 7 runs (12 to 36 atoms): 26 to 116 s each on 16 vCPUs (AMD EPYC, Intel Xeon)."]}